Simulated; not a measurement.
{"series": "Ions by the loss of NMe3 from B(NMe3)X3, in the gas", "what_changes": "the ligand X", "about": "These values are gathered from the members' own records, and the series may have further members that aren't given here. A pair of members is compared in the methods that have both. The methods disagree on it if two put it in opposite orders, each by more than any stated margin, and it's otherwise too close to tell if one is within that margin. Signs are counted likewise. A percentage is null where the mean size is within the margin. Agreement between methods doesn't show that they're right.", "quantities": [{"quantity": "the threshold at 0 K of dissociative ionisation, in eV", "methods_and_checks": ["A threshold is the least energy that an electron has to bring for the parts at rest, with no barrier or resonance calculated, and a negative one means that the step gives out energy. Single points in PySCF, in a triple-zeta basis with diffuse functions (quadruple zeta for CCSD(T)), on ωB97X-D3(BJ) structures, with a shared spin–orbit shift and, unless the value is vertical, zero-point energy. A member may never have been made. Each ion has the lowest form that any start reached. Other isomers weren't searched for, and may lie lower. The check that follows covers only the members that are marked as within it. On 16 measured thresholds of dissociative ionisation (of halomethanes, three hydrides and three carbonyls), ωB97M-V is off by a mean of 0.25 eV (2.1%), which passes the limit of 3% that was set beforehand, as do its trends."], "members": [{"member": "e⁻ + BH3(NMe3) → BH3⁺ + NMe3 + 2 e⁻ (X = H)", "ωB97M-V": 13.39, "PBE0-D3(BJ)": 13.34, "r²SCAN-D4": 13.28, "B2GP-PLYP-D3(BJ)": 13.33, "CCSD(T)": 13.56}, {"member": "e⁻ + BMe3(NMe3) → BMe3⁺ + NMe3 + 2 e⁻ (X = Me)", "ωB97M-V": 10.45, "PBE0-D3(BJ)": 10.22, "r²SCAN-D4": 10.07, "B2GP-PLYP-D3(BJ)": 10.43, "CCSD(T)": 10.73}, {"member": "e⁻ + BCl3(NMe3) → BCl3⁺ + NMe3 + 2 e⁻ (X = Cl)", "ωB97M-V": 12.75, "PBE0-D3(BJ)": 12.53, "r²SCAN-D4": 12.36, "B2GP-PLYP-D3(BJ)": 12.74, "CCSD(T)": 12.96}], "agreement": {"margin": 0.05, "all methods": {"on_each_member's_sign": {"agree": 3, "disagree": 0}, "on_each_pair's_order": {"agree": 3, "disagree": 0}}, "PBE0-D3(BJ) against ωB97M-V": {"on_each_member's_sign": {"agree": 3, "disagree": 0}, "on_each_pair's_order": {"agree": 3, "disagree": 0}, "mean_difference": -0.167, "mean_absolute_difference_as_percent_of_the_mean_size": 1.4, "mean_absolute_difference_in_changes_between_members_as_percent_of_their_mean_size": 6.1}, "r²SCAN-D4 against ωB97M-V": {"on_each_member's_sign": {"agree": 3, "disagree": 0}, "on_each_pair's_order": {"agree": 3, "disagree": 0}, "mean_difference": -0.293, "mean_absolute_difference_as_percent_of_the_mean_size": 2.4, "mean_absolute_difference_in_changes_between_members_as_percent_of_their_mean_size": 9.5}, "B2GP-PLYP-D3(BJ) against ωB97M-V": {"on_each_member's_sign": {"agree": 3, "disagree": 0}, "on_each_pair's_order": {"agree": 3, "disagree": 0}, "mean_difference": -0.03, "mean_absolute_difference_as_percent_of_the_mean_size": 0.2, "mean_absolute_difference_in_changes_between_members_as_percent_of_their_mean_size": 1.7}, "CCSD(T) against ωB97M-V": {"on_each_member's_sign": {"agree": 3, "disagree": 0}, "on_each_pair's_order": {"agree": 3, "disagree": 0}, "mean_difference": 0.22, "mean_absolute_difference_as_percent_of_the_mean_size": 1.8, "mean_absolute_difference_in_changes_between_members_as_percent_of_their_mean_size": 3.7}}}]}